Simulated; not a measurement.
{"formula": "C12H17NO4S", "space_group": "P2_1", "property": "band gap under pressure", "method": {"name": "r²SCAN+rVV10, from cells of slightly less and more volume with the shape and atoms relaxed, at 0 K", "program": "dft", "known_error": "In our tests of r²SCAN on nine mostly stiff crystals without moments, the gap's dE/d ln V was on average 1.0 eV from the measured one and its dE/dP 7 meV per GPa, though a soft crystal's error per GPa can be many times that."}, "notes": ["Its molecules, chains or layers are only weakly bound to one another, so the modulus, and any slope per GPa, is rough.", "The remaining notes are on the crystal's structure and ground state.", "In a crystal of molecules, the gap in r²SCAN+rVV10 was typically 35 to 45% narrower than by G₀W₀ in our tests."], "caution": "Some of these results are doubtful; see the notes after them.", "structure": {"cell": {"a": 8.489, "b": 7.83, "c": 9.426, "beta": 88.04}, "sites": [["C", "2a", -0.0256, 0, 0.3556], ["C", "2a", 0.0605, 0.9047, 0.2545], ["C", "2a", 0.0415, 0.0395, 0.4845], ["C", "2a", 0.1905, 0.56, 0.6716], ["C", "2a", 0.1729, 0.44, 0.132], ["C", "2a", 0.2126, 0.8508, 0.2816], ["C", "2a", 0.2667, 0.0985, 0.9854], ["C", "2a", 0.1933, 0.9845, 0.512], ["C", "2a", 0.3012, 0.4156, 0.7088], ["C", "2a", 0.2713, 0.2992, 0.1979], ["C", "2a", 0.2789, 0.8907, 0.4106], ["C", "2a", 0.3655, 0.1986, 0.0862], ["H", "2a", -0.0092, 0.3719, 0.8458], ["H", "2a", 0.0564, 0.0679, 0.9106], ["H", "2a", 0.0953, 0.777, 0.784], ["H", "2a", -0.0255, 0.1114, 0.5642], ["H", "2a", 0.236, 0.6263, 0.5772], ["H", "2a", 0.1806, 0.631, 0.8896], ["H", "2a", 0.1943, 0.2157, 0.2616], ["H", "2a", 0.2881, 0.7611, 0.789], ["H", "2a", 0.2776, 0.7757, 0.2026], ["H", "2a", 0.2601, 0.3515, 0.8057], ["H", "2a", 0.3063, 0.3235, 0.6222], ["H", "2a", 0.2435, 0.014, 0.6136], ["H", "2a", 0.42, 0.464, 0.724], ["H", "2a", 0.3962, 0.8459, 0.4333], ["H", "2a", 0.4396, 0.2863, 1.0227], ["H", "2a", 0.4451, 0.1083, 0.1348], ["H", "2a", 0.4871, 0.4855, 0.23], ["O", "2a", 0.0311, 0.456, 0.1787], ["O", "2a", 0.1187, 0.1453, 0.9821], ["O", "2a", 0.2374, 0.5305, 0.0382], ["O", "2a", 0.3237, 0.9839, 0.9113], ["N", "2a", 0.1872, 0.6895, 0.7896], ["S", "2a", 0.4003, 0.3958, 0.327]], "relaxed_in": "r²SCAN+rVV10", "starting_structure": "a measured one from the Crystallography Open Database"}, "values": {"gap_slope_with_pressure_meV_per_GPa": 39.6, "gap_slope_with_log_volume_eV": -0.42, "least_direct_gap_slope_with_log_volume_eV": -0.67, "hydrostatic_bulk_modulus_GPa": 10.7}, "ground_state": {"method": "r²SCAN+rVV10", "program": "dft", "energy_above_hull_meV_per_atom": 127, "band_gap_eV": 4.23, "magnetic_order": "none"}, "notes_on_the_results": {"notes": ["With 2% less and more volume (steps of 0.02 in ln V), and the shape and atoms relaxed, the pressure changes by +0.24 and −0.19 GPa, which is a bulk modulus of 10.7 GPa. Each 1% of volume changes a by 0.48%, b by 0.41% and c by 0.09%, and the angles too.", "The r²SCAN+rVV10 gap changes by +7 meV when squeezed and by −10 meV when stretched, so dE/d ln V is −0.42 eV and dE/dP is 39.6 meV per GPa.", "The least direct gap changes by +12 meV when squeezed and by −14 meV when stretched, so its dE/d ln V is −0.67 eV and its dE/dP is 63.0 meV per GPa.", "A slope of under 1 eV in the volume is within the method's error, so even its sign is unsure.", "The remaining notes are on the crystal's structure and ground state.", "The crystal's relaxation moved far from the starting structure.", "Its volume ends 10% smaller and its cell's a ends 6% shorter than in the measured structure from which it began. The calculation leaves out thermal and zero-point expansion."]}, "run_times": {"this_property": ["r²SCAN+rVV10 relaxation in a fixed cell, 9 runs (70 atoms, 72 k-points): from 39 s (1 step) to 3.1 min (10 steps) on 16 vCPUs (Intel Xeon), summing to 20 min.", "r²SCAN+rVV10 single point with band energies, 3 runs (70 atoms, 3×3×3 k-mesh): from 42 s (bands at 49 k-points) to 60 s (bands at 50 k-points) on 16 vCPUs, summing to 2.5 min.", "Together these used 6.0 vCPU-hours."]}}